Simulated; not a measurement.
{"formula": "Ga2Se3", "space_group": "Cc", "property": "large polarons", "method": {"name": "r²SCAN, by Fröhlich's model and Feynman's solution of it, from the band masses, the Born charges and the vibrations at Γ", "program": "our DFT code", "known_error": "In our tests on six simple semiconductors and halides, the electrons' coupling lay within 20% of the value that follows from measurements in five (listed by Devreese, arXiv:cond-mat/0004497) and was half of it in CuCl (whose measured phonon we took from memory), and holes, edges of d or f bands and compounds of Pb, Bi or Po weren't tested."}, "notes": ["Spin–orbit coupling is left out. Where an edge is made of the levels of Se, other than s levels, it can change that carrier's mass severalfold, and the other values change with the mass.", "Masses are in electron masses, at the polar phonons' energy from each band edge, and α is the Fröhlich coupling. The model leaves out short-range forces, which can trap a carrier whatever its α.", "The remaining notes are on the crystal's structure and ground state.", "The gap in r²SCAN is typically 20 to 30% too narrow, by our tests."], "caution": "The crystal's structure or ground state is in some doubt; see the notes after the results.", "structure": {"cell": {"a": 6.727, "b": 11.827, "c": 6.695, "beta": 108.64}, "sites": [["Ga", "4a", 0, 0.0852, 0], ["Ga", "4a", 0.0321, 0.2512, 0.5035], ["Se", "4a", 0.1341, 0.4146, 0.3634], ["Se", "4a", 0.145, 0.2566, 0.8899], ["Se", "4a", 0.1619, 0.0781, 0.3851]], "relaxed_in": "r²SCAN", "starting_structure": "a measured one from the Crystallography Open Database"}, "values": {"electron_frohlich_coupling": 0.488, "electron_polaron_binding_meV": 13, "electron_polaron_mass_m_e": 0.2, "hole_frohlich_coupling": 0.937, "hole_polaron_binding_meV": 25, "hole_polaron_mass_m_e": 0.71, "mean_longitudinal_polar_phonon_meV": 26}, "ground_state": {"method": "r²SCAN", "program": "our DFT code", "energy_above_hull_meV_per_atom": 0, "magnetic_order": "none"}, "notes_on_the_results": {"notes": ["ε∞ is 6.94 and ε₀ is 10.5, and 1/ε∞ − 1/ε₀, as a mean over directions, is 0.0484. The longitudinal polar modes that screen most lie between 10 and 36 meV. One mean stands for them only roughly.", "Electrons, at Γ: the conductivity mass is 0.18, and α uses ⟨√m⟩² = 0.18. Summed over the polar modes, α is 0.49, and with a mean phonon of 26 meV the length √(ħ/2mω) is 28.5 Å. The polaron is bound by 12.6 meV, and its mass is 0.20.", "Holes, at Γ: the conductivity mass is 0.54, and α uses ⟨√m⟩² = 0.74. Summed over the polar modes, α is 0.94, and with a mean phonon of 27 meV the length √(ħ/2mω) is 14.0 Å. The polaron is bound by 25.2 meV, and its mass is 0.71. With the band's anisotropy, the coupling adds to the polaron's mass, to first order, as α = 1.53 would in a round band. By direction and band, the masses run from about 0.16 to 3.3 or more, so one mass stands for them only roughly.", "Each band within 0.12 eV of an edge is calculated out to 0.4 Å⁻¹ from it, and interpolated smoothly between the calculated directions. The conductivity mass is from the carriers' mean squared speed in those bands, by Boltzmann's weights. Their kT is set to two fifths of the phonons' energy, so that a parabolic band's current would be carried at that energy.", "For the coupling and the range of masses, a band is taken as a parabola in each direction, which understates α and the polaron's mass where it flattens further out. Where it doesn't reach the phonons' energy, the parabola is fitted where it comes nearest to that, and is rough. In the coupling, a split-off band counts by its Boltzmann factor at 300 K, or is left out if it's over 0.04 eV away and flat in some direction. A polaron's mass is the conductivity mass times the factor that Feynman's whole solution gives for the ellipsoid that best fits its band.", "The remaining notes are on the crystal's structure and ground state.", "Only estimates put some other structures of this formula higher, so one may still be lower. They rest partly on a stored DFT result in VASP's r²SCAN, shifted by a fit to the scale of our DFT code's r²SCAN, and partly on a structure that a learned potential relaxed, and DFT didn't."]}, "run_times": {"this_property": ["Our DFT code, r²SCAN DFPT Γ-point phonons, permittivity and Born charges with their ground state (10 atoms, 4×4×4 k-mesh, 8×8×8 k-mesh for the field's response in a reduced basis): 15 min on 16 vCPUs (Intel Xeon).", "Our DFT code, r²SCAN single point with band energies (10 atoms, 36 k-points, bands at 105 k-points): 17 s on 16 vCPUs (Intel Xeon).", "Our DFT code, r²SCAN single point with band energies, 5 runs (10 atoms, 36 k-points): from 17 s (bands at 6 k-points) to 93 s (bands at 169 k-points) on 4 vCPUs, summing to 2.8 min.", "Together these used 4.3 vCPU-hours."]}}